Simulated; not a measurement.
{"formula": "RbSb(CO3)2", "space_group": "C2/c", "property": "electric field gradients and quadrupole couplings", "method": {"name": "r²SCAN", "program": "dft", "known_error": "In our tests on 74 crystals, 83 quadrupole couplings of various elements lay typically 10% from the measured ones, and within 25% four times in five, though small ones can be far off."}, "notes": ["The gradients are for atoms at rest. Vzz is the tensor's principal value of largest size. A coupling is the size of eQVzz/h, for the isotope's tabulated quadrupole moment Q (Stone, IAEA, INDC(NDS)-0833, 2021). A site's number counts its element's sites in the structure's order.", "Spin–orbit coupling is left out, which can move the gradients at and beside Sb. In our tests it moved some heavy elements' by next to nothing, and Bi's in Bi₂Se₃ by over half.", "The remaining notes are on the crystal's structure and ground state.", "The gap in r²SCAN is typically 20 to 30% too narrow, by our tests."], "structure": {"cell": {"a": 9.204, "b": 10.148, "c": 7.465, "beta": 115}, "sites": [["Rb", "4e", 0, 0.1292, 0.25], ["Sb", "4e", 0, 0.5712, 0.25], ["C", "8f", 0.2155, 0.3918, 0.2818], ["O", "8f", 0.0719, 0.4076, 0.1278], ["O", "8f", 0.1986, 0.2044, 0.6991], ["O", "8f", 0.246, 0.4885, 0.4082]], "relaxed_in": "r²SCAN", "starting_structure": "a calculated one from the Alexandria database"}, "values": {"sites": {"Rb": {"Vzz_1e21_V_per_m2": -4.64, "asymmetry": 0.06, "isotope": "87Rb", "quadrupole_coupling_size_MHz": 15.0, "highest_NQR_line_MHz": 7.49}, "Sb": {"Vzz_1e21_V_per_m2": -29.6, "asymmetry": 0.51, "Vzz_axis": "along b", "isotope": "121Sb", "quadrupole_coupling_size_MHz": 389, "highest_NQR_line_MHz": 111}, "C": {"Vzz_1e21_V_per_m2": 2.6, "asymmetry": 0.79}, "O1": {"Vzz_1e21_V_per_m2": 11.3, "asymmetry": 0.41, "isotope": "17O", "quadrupole_coupling_size_MHz": 6.98, "highest_NQR_line_MHz": 2.03}, "O2": {"Vzz_1e21_V_per_m2": -13.0, "asymmetry": 0.52, "isotope": "17O", "quadrupole_coupling_size_MHz": 8.05, "highest_NQR_line_MHz": 2.31}, "O3": {"Vzz_1e21_V_per_m2": 10.9, "asymmetry": 0.37, "isotope": "17O", "quadrupole_coupling_size_MHz": 6.74, "highest_NQR_line_MHz": 1.97}}}, "ground_state": {"method": "r²SCAN", "program": "dft", "energy_above_hull_meV_per_atom": 18, "magnetic_order": "none"}, "notes_on_the_results": {"notes": ["By Löwdin's projections, Sb's p orbital along the axis of Vzz holds 0.68 electrons, and the two across it 0.47 each on average. These counts move charge from anions to cations, so they compare only between sites with like neighbours, and to about 0.03 electron. In our tests such counts followed large changes of a gradient, but not always those of about 10%."]}, "run_times": {"this_property": ["r²SCAN single point with electric field gradients (20 atoms, 128 k-points): 9 s on 16 vCPUs (Intel Xeon).", "r²SCAN single point (20 atoms, 128 k-points): 12 s on 16 vCPUs (Intel Xeon).", "Together these used 5.6 vCPU-minutes."]}}